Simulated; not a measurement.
{"step": "H in the O vacancy + H on a nearby anion → the vacancy + H₂, in a cell of charge +2", "site": "a vacancy of O", "place": "0.7 Å into the amorphous Al₂O₃ from interface 2, β-Ga₂O₃(-201) over amorphous Al₂O₃", "stack": "amorphous Al₂O₃ on β-Ga₂O₃(-201)", "series": ["the reactions of one O vacancy (at O254, a vacancy of O) in a stack of amorphous Al₂O₃ on β-Ga₂O₃(-201), by the reagent"], "model": "The clean cell has 270 atoms and is 10.6 × 10.6 Å in the plane. It repeats 14 Å of β-Ga₂O₃ and 11 Å of amorphous Al₂O₃, with no vacuum. The periodic stack has 14 Å of β-Ga₂O₃(-201), at its own lattice, and 11 Å of amorphous Al₂O₃, with two abrupt interfaces and no hydrogen. The glass was melted and quenched between the crystal's faces, with springs to keep the crystal whole, on the learned potential NEP89, and then annealed on the learned potential PET-MAD, while a restraint kept the layers from polarising along the normal. This one was chosen from 8 that r²SCAN relaxed, by their energies, gaps, built-in fields and odd coordinations. r²SCAN aged it by keeping whichever of 350 local disturbances lowered it, and relaxed its atoms and its period. It keeps a mean in-plane tension of 4 GPa, the interfaces' own included. It is one model of many possible local structures. The Al₂O₃ has partly ordered, following the crystal, with its O in five planes, so it is no true glass, though its band edges are taken as the glass's.", "method": "Plane-wave PAW DFT in our DFT code, with waves that fade out about a cutoff of 510 eV and end at 561, the one k-point (¼, ¼, ¼) and 0.01 eV of Gaussian smearing. A model of springs sketched routes for this step, with its possible partners and the sides from which they meet. A learned potential followed those, and proposed 4 routes. The meta-GGA r²SCAN took a single point at each one's top, and relaxed the ends of the lowest 3, with all atoms free in a fixed lattice. It ran a climbing-image nudged elastic band of five inner images on 1 of them. The screened hybrid HSE06 then relaxed that route's ends and band again. The values in the double range-separated hybrid HISS are single points on HSE06's structures. A charge's periodic images are removed by this study's own solution of Komsa and Pasquarello's model for layered dielectrics. A band edge is the bulk's in the same functional, lined up by the potential in its layer. Every functional's start, top and end were solved with a search for lower electronic states. This is one step at one site of one model, and another mechanism can be lower. The energies have no vibrations, tunnelling or temperature.", "known_errors": "Against 10 measured activation energies of H₂'s reaction with dangling bonds and of the H's loss, with zero-point terms, HSE06 was 0.35 eV off on average (16% of their size). That missed our marks, but beat predicting no change between like cases. The others' mean misses were: HISS 0.36 eV (17%), r²SCAN 0.39 eV (18%). At the Si and Ge of a channel, its barriers counted from H₂ in the gas were on average 0.33 eV too low (21%), and its energies to free an H atom 0.48 eV too high (18%). Some of the measured barriers count from H₂ dissolved in the oxide, which could move that first error by 0.1 eV (6%) either way. Those are all in Si, SiGe, SiC or SiO₂, and no other material's, passivant's or step's energy was checked. In 162 cases drawn at random, a wider search from another seed found a top over 0.1 eV lower in r²SCAN for 11, by up to 1.05 eV (65% of its barrier). In 124 cases, VASP's r²SCAN barrier on the same structures differed by 0.01 eV on average (0.9%).", "notes": ["In r²SCAN another route's start, with the reactants placed otherwise, lies 0.17 eV under this one's, so the barrier from there is that much higher."], "conventions": "The reaction energy is the end's less the start's. Each is this route's own local minimum, with the reactants or the products side by side, and their lowest form can lie well under it. Atoms keep their numbers in the clean stack, but for added ones and the site's own H, which follow those, and z runs across the layers. Each near atom is given in one periodic image, so a bond may cross the cell's edge. An IAO charge is an atom's charge in our DFT code's intrinsic atomic orbitals. This thin cell's gap is wider than the bulk's, so it can hold a carrier on atoms that it would leave in a thick layer.", "bonds_in_HSE06": {"broken": ["Ga3–H271", "Ga8–O135", "O139–Al185", "O208–H272"], "formed": ["Ga6–O139", "H271–H272"]}, "barrier_eV": {"HSE06": 0.57, "HISS": 0.65, "r²SCAN": 0.43}, "reverse_barrier_eV": {"HSE06": 0.14, "HISS": 0.22, "r²SCAN": 0.15}, "reaction_energy_eV": {"HSE06": 0.43, "HISS": 0.43, "r²SCAN": 0.28}, "agreement_of_the_functionals": {"spread_of_the_barrier": "0.22 eV, or 39% of HSE06's barrier", "all_give_the_reaction_energy_one_sign": true}, "paths": {"HSE06": {"distance_along_it_angstrom": [0.0, 0.83, 1.58, 2.16, 2.81, 3.44, 4.14], "uncorrected_energy_eV": [0.0, 0.28, 0.54, 0.41, 0.46, 0.48, 0.41], "lengths_angstrom": {"Ga1–H271": [2.34, 2.29, 2.4, 2.26, 2.41, 2.83, 2.82], "Ga3–H271": [1.73, 1.79, 2.02, 2.07, 2.27, 2.68, 2.57], "Ga6–O139": [2.8, 2.14, 2.0, 1.97, 1.97, 1.98, 1.97], "Ga8–O135": [2.06, 2.29, 2.55, 2.66, 2.69, 2.67, 2.66], "O139–Al185": [1.88, 2.54, 2.87, 2.92, 2.93, 2.9, 2.92], "Al178–H271": [2.1, 2.03, 1.96, 2.01, 2.08, 2.15, 2.16], "Al185–H271": [2.28, 2.46, 2.62, 2.67, 2.49, 2.36, 2.37], "O208–H272": [0.98, 0.99, 1.29, 1.86, 2.36, 2.5, 2.48], "H271–H272": [1.75, 1.55, 0.93, 0.76, 0.75, 0.75, 0.76]}}, "r²SCAN": {"distance_along_it_angstrom": [0.0, 0.48, 1.07, 1.6, 2.3, 3.15, 3.96], "uncorrected_energy_eV": [0.0, 0.14, 0.25, 0.4, 0.28, 0.35, 0.27], "lengths_angstrom": {"Ga1–H271": [2.34, 2.3, 2.33, 2.41, 2.24, 2.62, 2.8], "Ga3–H271": [1.72, 1.77, 1.8, 2.0, 2.12, 2.54, 2.57], "Ga6–O139": [2.77, 2.43, 2.06, 2.01, 1.97, 1.98, 1.98], "Ga8–O135": [2.07, 2.17, 2.35, 2.51, 2.65, 2.65, 2.63], "O139–Al185": [1.89, 2.15, 2.73, 2.85, 2.92, 2.89, 2.9], "Al178–H271": [2.09, 2.07, 2.0, 1.96, 2.03, 2.1, 2.17], "Al185–H271": [2.28, 2.35, 2.56, 2.61, 2.65, 2.41, 2.36], "O208–H272": [0.98, 0.99, 1.0, 1.27, 1.97, 2.52, 2.48], "H271–H272": [1.76, 1.59, 1.45, 0.96, 0.75, 0.75, 0.76]}}}, "hydrogen's_vibrations_in_r²SCAN": {"moving_atoms_with_all_others_held": ["H271", "H272"], "harmonic_modes_per_cm": {"start": [606, 890, 1029, 1142, 1444, 3347], "top": [411, 616, 996, 1249, 1470, 1899], "end": [487, 572, 785, 841, 924, 3942]}, "note": "The top's unstable mode needs atoms that are held here, so it isn't among these, and the top's zero-point term keeps a mode too many.", "zero_point_energy_to_add_eV": {"barrier": {"H": -0.113, "D": -0.08}, "reverse_barrier": {"H": -0.056, "D": -0.04}, "reaction_energy": {"H": -0.056, "D": -0.04}}}, "rates": {"about": "Estimates as (kT/h) exp(−barrier/kT), with any zero-point term above, and with no entropy or tunnelling. They are for atoms that already lie as at that end, so the supply of a reactant isn't in them. A barrier under 0.15 eV has none, nor has a path with no top between its ends, or an end that is held or that lies over a dip. The isotope ratio is from the harmonic partition functions of the modes above. An error of 0.1 eV is a factor of 18 at 125 °C, and of 6 at 400 °C.", "forward at 125 °C": {"log10_per_second": {"HSE06": 7.1, "HISS": 6.1, "r²SCAN": 8.9}, "spread_in_decades": 2.8, "rate_over_that_with_D_for_every_moving_H": 2.4}, "forward at 400 °C": {"log10_per_second": {"HSE06": 9.7, "HISS": 9.1, "r²SCAN": 10.8}, "spread_in_decades": 1.7, "rate_over_that_with_D_for_every_moving_H": 1.6}, "reverse at 125 °C": {"log10_per_second": {"HISS": 10.8}, "rate_over_that_with_D_for_every_moving_H": 1.8}, "reverse at 400 °C": {"log10_per_second": {"HISS": 11.9}, "rate_over_that_with_D_for_every_moving_H": 1.5}}, "electrons_in_HSE06": {"gap of β-Ga₂O₃, eV": 4.19, "start": {"iao_charges": {"H271": -0.24, "H272": 0.38, "Al185": 1.3, "Ga3": 1.02, "Ga1": 1.12, "Al178": 1.23, "O208": -0.72}, "localised orbitals over the valence edge of β-Ga₂O₃": [{"eV": 6.3, "spin": "both", "filling": 0.0, "largest_shares": {"Ga1": 0.1, "Ga3": 0.07, "H271": 0.07, "O204": 0.04}}]}, "top": {"iao_charges": {"H271": -0.19, "H272": 0.25, "Al185": 1.36, "Ga3": 1.1, "Ga1": 1.13, "Al178": 1.23, "O208": -0.79}, "localised orbitals over the valence edge of β-Ga₂O₃": [{"eV": 6.26, "spin": "both", "filling": 0.0, "largest_shares": {"Ga3": 0.11, "H271": 0.05, "H272": 0.04, "O208": 0.03}}]}, "end": {"iao_charges": {"H271": 0.15, "H272": -0.04, "Al185": 1.35, "Ga3": 1.11, "Ga1": 1.13, "Al178": 1.25, "O208": -0.87}, "localised orbitals over the valence edge of β-Ga₂O₃": [{"eV": 5.6, "spin": "both", "filling": 0.0, "largest_shares": {"Ga1": 0.1, "H272": 0.05, "Ga4": 0.04, "H271": 0.04}}]}}, "ends_in_HSE06": {"start": [{"atom": "H271", "bonds_angstrom": {"Ga3": 1.73}}, {"atom": "H272", "bonds_angstrom": {"O208": 0.979}}, {"atom": "Al185", "bonds_angstrom": {"O229": 1.781, "O127": 1.808, "O139": 1.884, "O135": 1.914, "O208": 2.176}}, {"atom": "Ga3", "bonds_angstrom": {"H271": 1.73, "O149": 1.834, "O146": 1.956, "O135": 1.959, "O216": 2.204, "O267": 2.261}}, {"atom": "Ga1", "bonds_angstrom": {"O147": 1.833, "O139": 1.867, "O146": 1.917, "O204": 2.017}, "bond_angles_degrees": [80.6, 93.6, 100.1, 106.5, 117.4, 146.8]}, {"atom": "Al178", "bonds_angstrom": {"O237": 1.796, "O207": 1.811, "O213": 1.873, "O216": 1.877, "O204": 1.951}}, {"atom": "O208", "bonds_angstrom": {"H272": 0.979, "Al172": 1.919, "Al151": 2.015, "Al185": 2.176}, "bond_angles_degrees": [87.3, 89.8, 90.8, 91.2, 127.2, 143.0]}], "end": [{"atom": "H271", "bonds_angstrom": {"H272": 0.763}}, {"atom": "H272", "bonds_angstrom": {"H271": 0.763}}, {"atom": "Al185", "bonds_angstrom": {"O229": 1.737, "O127": 1.76, "O135": 1.839, "O208": 1.847}, "bond_angles_degrees": [88.3, 92.0, 101.9, 116.8, 125.8, 130.4]}, {"atom": "Ga3", "bonds_angstrom": {"O149": 1.797, "O135": 1.897, "O146": 1.931, "O216": 2.109, "O267": 2.2}}, {"atom": "Ga1", "bonds_angstrom": {"O147": 1.816, "O139": 1.848, "O146": 1.928, "O204": 2.14, "O252": 2.284}}, {"atom": "Al178", "bonds_angstrom": {"O237": 1.767, "O207": 1.816, "O213": 1.846, "O216": 1.908, "O204": 1.964}}, {"atom": "O208", "bonds_angstrom": {"Al185": 1.847, "Al172": 1.878, "Al151": 1.909}, "bond_angles_degrees": [90.2, 130.4, 138.1]}]}, "near_atoms_in_HSE06_angstrom": {"start": {"H272": [-0.23, 0.21, -0.69], "H271": [0.29, -0.85, 0.61], "O208": [-0.45, 1.16, -0.53], "Al185": [-1.09, 0.72, 1.5], "Al172": [1.32, 1.57, -1.13], "O213": [1.7, -0.05, -1.67], "Al178": [1.56, -1.72, -0.82], "O135": [-1.27, -0.78, 2.67], "Al151": [-2.34, 0.85, -1.18], "O252": [1.99, 1.98, 0.44], "Ga3": [-0.08, -2.06, 1.78], "O207": [0.02, -2.24, -1.63], "O229": [-2.49, 0.25, 0.52], "Ga1": [2.09, 0.01, 1.84], "O267": [-1.95, -2.29, 0.55], "Al187": [-1.65, -2.2, -1.21], "O204": [2.95, -1.14, 0.42], "O257": [-2.46, -0.79, -1.94], "O139": [0.57, 0.95, 2.37], "O216": [1.3, -3.1, 0.42], "O146": [1.69, -1.72, 2.56], "O127": [-1.76, 1.89, 2.72], "O259": [-2.02, 1.45, -2.88], "Al192": [-3.33, -1.23, 1.24], "Ga7": [-0.61, 0.72, 4.0], "O237": [2.51, -2.59, -2.07], "Al174": [2.75, -0.96, -3.11], "Al188": [2.88, -2.89, 1.49], "O149": [-0.56, -3.7, 2.44], "Al173": [0.93, -3.21, -3.16], "O147": [3.69, 0.52, 2.56], "Ga2": [-2.22, -4.11, 1.55], "Ga6": [1.55, 2.98, 4.05], "Ga8": [-2.81, -1.4, 3.89]}, "top, those over 0.1 Å from the start": {"H272": [0.0, 0.0, 0.0], "H271": [0.46, -0.69, 0.43], "O208": [-0.57, 1.12, -0.31], "Al185": [-1.43, 0.86, 1.37], "Al172": [1.17, 1.53, -1.09], "O135": [-1.02, -0.55, 2.46], "O252": [1.9, 1.93, 0.47], "O229": [-2.78, 0.26, 0.47], "Ga1": [2.16, 0.12, 1.91], "O267": [-1.87, -2.19, 0.56], "O139": [1.01, 1.25, 2.83], "O216": [1.22, -3.02, 0.44], "Ga7": [-0.52, 0.74, 3.93], "O147": [3.83, 0.53, 2.53], "Ga6": [1.55, 2.81, 3.95], "Ga8": [-2.89, -1.38, 3.97]}, "end, those over 0.1 Å from the start": {"H272": [0.62, -0.7, 0.55], "H271": [0.17, -0.35, 0.03], "O208": [-0.63, 1.26, -0.34], "Al185": [-1.39, 0.89, 1.3], "Al172": [1.09, 1.51, -1.06], "O135": [-0.96, -0.52, 2.4], "O252": [1.88, 1.9, 0.5], "Ga3": [-0.08, -2.12, 1.87], "O229": [-2.78, 0.27, 0.46], "Ga1": [2.19, 0.16, 1.94], "O267": [-1.86, -2.19, 0.57], "O139": [1.04, 1.26, 2.87], "O216": [1.2, -3.0, 0.46], "O146": [1.67, -1.61, 2.51], "Ga7": [-0.51, 0.74, 3.91], "O147": [3.86, 0.54, 2.53], "Ga6": [1.55, 2.82, 3.97], "Ga8": [-2.91, -1.39, 3.98]}}, "run_times": ["r²SCAN relaxation in our DFT code (270 atoms): 60 s on 16 vCPUs (AMD EPYC).", "r²SCAN single point with a search for lower states in our DFT code, 4 runs (270 to 271 atoms): 108 to 269 s each on 16 vCPUs (AMD EPYC, Intel Xeon).", "sketches of the reaction's routes from a model of springs: 5 s on 2 vCPUs (AMD EPYC).", "searches for saddles and their ends with a learned potential, and not DFT (271 atoms): 53 s on one shared H100.", "r²SCAN single point in our DFT code, 4 runs (271 atoms): 51 to 81 s each on 16 vCPUs (AMD EPYC 9755, Intel Xeon).", "r²SCAN relaxation of a reaction's end in our DFT code, 6 runs (271 atoms): 76 to 374 s each on 16 vCPUs (AMD EPYC, Intel Xeon).", "r²SCAN elastic band in our DFT code (271 atoms): 3,844 s on 16 vCPUs (Intel Xeon).", "HSE06 relaxation in our DFT code (270 atoms): 278 s on 16 vCPUs (AMD EPYC).", "HSE06 single point with a search for lower states in our DFT code, 4 runs (270 to 271 atoms): 558 to 802 s each on 32 vCPUs (AMD EPYC, Intel Xeon).", "HSE06 relaxation of a reaction's end in our DFT code, 2 runs (271 atoms): 405 to 603 s each on 16 vCPUs (AMD EPYC, Intel Xeon).", "HSE06 elastic band in our DFT code (271 atoms): 4,210 s on 32 vCPUs (Intel Xeon).", "HISS single point with a search for lower states in our DFT code, 4 runs (270 to 271 atoms): 734 to 2,515 s each on 32 vCPUs (AMD EPYC, Intel Xeon).", "r²SCAN displacements of hydrogen in our DFT code, 3 runs (271 atoms): 471 to 1,026 s each on 16 vCPUs (Intel Xeon)."]}